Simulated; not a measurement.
{"formula": "SrPdCuGa", "space_group": "R3m", "property": "orbital make-up of the electronic states", "method": {"name": "r²SCAN, with Löwdin's projections of the states", "program": "our DFT code", "known_error": "In our tests on 61 crystals, our DFT code and VASP agreed within 0.05 eV on a centre and 1 point on a share nine times in ten, but another choice of orbitals often changes a share by 10 to 60% of itself, and typically moves a centre by 0.1 eV, or by 0.3 for an early metal's d and 0.7 for a metal's p."}, "notes": ["Our DFT code projects the states on free atoms' orbitals, made orthogonal by Löwdin's method, and our own script averages over energy, so counts and shares are approximate.", "A shell's centre is the mean energy of the middle 80% of its filled states, over all its element's atoms, and its marks are the means around their 10% and 90% points. Its count includes its share of the bonds, so a formally empty shell has one too.", "Energies are from the Fermi level, and states are counted down to −12 eV, or −17 for Ga 4s and Ga 4p. A shell may have gaps between its marks, so its centre is a mean and needn't be a level. Weight in a distant band can pull a mark far out, and the centre too.", "Densities of states are of both spins, and are converged to about 5%, except beside narrow peaks and in dips. Those at the Fermi level are averaged over about 0.1 eV, so beside a steep edge they take in its tail.", "The rest of the states lies in shells that aren't named, such as most elements' outer s, or in no orbital, as between the atoms. Most metals' empty p shells aren't projected on, so their neighbours' counts and shares take in part of that weight.", "The empty d shell of Sr is projected on for the shares, and not for the counts.", "The d shell of Sr is wide enough to take in part of the neighbours' states, so its weight at the Fermi level can be too high."], "values": {"filled_shells": {"Pd 4d": {"electrons_per_atom": 9.4, "centre_eV": -3.33, "lower_mark_eV": -4.7, "upper_mark_eV": -2.0}, "Cu 3d": {"electrons_per_atom": 9.8, "centre_eV": -3.08, "lower_mark_eV": -4.1, "upper_mark_eV": -2.2}, "Ga 4s": {"electrons_per_atom": 1.4, "centre_eV": -6.73, "lower_mark_eV": -8.3, "upper_mark_eV": -1.9}, "Ga 4p": {"electrons_per_atom": 2.8, "centre_eV": -2.64, "lower_mark_eV": -5.1, "upper_mark_eV": -0.3}}, "states_at_the_fermi_level_per_eV_per_atom": 0.45, "mean_states_per_eV_per_atom_in_ranges_from_the_fermi_level": {"−1.5 to 0 eV": 0.4, "−0.3 to 0 eV": 0.44, "0 to 0.3 eV": 0.45, "0 to 1.5 eV": 0.47}, "shares_at_the_fermi_level_percent": {"Ga 4p": 43, "Sr 4d": 19, "Pd 4d": 12, "Cu 3d": 6, "Ga 4s": 3, "the rest": 18}, "states_at_the_fermi_level_per_eV_per_atom_of_its_element": {"Sr 4d": 0.34, "Pd 4d": 0.22, "Cu 3d": 0.1, "Ga 4s": 0.047, "Ga 4p": 0.77}}, "structure": {"cell": {"a": 4.341, "c": 15.908}, "sites": [["Sr", "3a", 0, 0, 0], ["Pd", "3a", 0, 0, 0.1928], ["Cu", "3a", 0, 0, 0.8107], ["Ga", "3a", 0, 0, 0.5044]], "relaxed_in": "r²SCAN", "starting_structure": "a calculated one from the Alexandria database"}, "ground_state": {"method": "r²SCAN", "program": "our DFT code", "energy_above_hull_meV_per_atom": 30, "magnetic_order": "none"}, "notes_on_the_results": {"notes": ["Within 1.5 eV of the Fermi level the density of states, per eV and atom and averaged over about 0.1 eV, is highest (0.65) at +1.25 eV. Within 1.5 eV of the Fermi level it is lowest (0.31) at −1.15 eV."]}, "run_times": {"this_property": ["Our DFT code, r²SCAN single point with density of states, 2 runs (4 atoms, 10×10×10 k-mesh, 18×18×18 k-mesh for the density of states): 22 to 24 s each on 16 vCPUs (AMD EPYC).", "Of these, the runs added for the analysis of the shells (methods run: r²SCAN) used 5.9 vCPU-minutes.", "Of these, the runs added for the analysis of the Fermi level (methods run: r²SCAN) used 6.4 vCPU-minutes.", "A calculation may also rest on runs that weren't added for it."]}}